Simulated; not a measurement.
{"formula": "MnVCl6", "space_group": "P1", "property": "refractive index and optical absorption", "method": {"name": "r²SCAN+U+rVV10 by independent particles, moved to HSE06's gap, without excitons, local fields, phonons or spin–orbit coupling", "program": "dft", "known_error": "We have no test on magnets, and in our tests on 54 other crystals with direct gaps over 1.2 eV, it missed the refractive index measured below the gap by 3% on average."}, "notes": ["HSE06 can hold up moments and open a false gap in a compound that is really a metal, as many with one d electron or a mixed valence are.", "The onsets share the error of HSE06's gap. In our tests on 44 magnetic insulators of 3d metals, HSE06 missed the measured gap, mostly an edge of absorption, by 0.7 eV on average, and was usually too wide.", "Coordinates of k are in the reciprocal axes of the conventional cell.", "The remaining notes are on the crystal's structure and ground state.", "In our tests on five chlorides and bromides, the gap in r²SCAN with a U was up to 1.5 eV too narrow.", "r²SCAN+U+rVV10 can choose the wrong magnetic order, or give one to a crystal that really has none."], "caution": "Some of these results are doubtful; see the notes after them.", "structure": {"cell": {"a": 6.037, "b": 6.03, "c": 6.094, "alpha": 79.33, "beta": 71.84, "gamma": 61.99}, "sites": [["Mn", "1a", 0, 0, 0], ["V", "1a", 0.6577, 0.6572, 1.0011], ["Cl", "1a", 0.0487, 0.3389, 0.7745], ["Cl", "1a", 0.2632, 0.9735, 0.224], ["Cl", "1a", 0.4293, 0.6837, 0.7522], ["Cl", "1a", 0.5992, 0.3436, 0.2512], ["Cl", "1a", 0.7639, 0.9852, 0.7697], ["Cl", "1a", 0.9091, 0.6844, 0.2306]], "relaxed_in": "r²SCAN+U+rVV10 (U = 1.7 eV on Mn and 1 eV on V)", "starting_structure": "a guess, made by putting other elements into another crystal's structure, and relaxing or resizing it with learned potentials"}, "values": {"refractive_index_at_long_wavelengths": 2.17, "electronic_permittivity": 4.72, "refractive_index_at_589_nm": 2.16, "refractive_index_at_589_nm_by_polarisation": {"at 45° from c": 1.85, "at 26° from b": 2.01, "at 58° from a": 2.55}, "birefringence_at_long_wavelengths": 0.28, "birefringence_at_589_nm": 0.698, "abbe_number": null, "onset_of_direct_absorption_at_1_per_μm_eV": 1.54, "onset_above_band_gap_eV": 0.02, "onset_of_direct_absorption_at_10_per_μm_eV": 1.65, "direct_absorption_at_589_nm_per_μm": 1.4, "efficiency_of_an_ideal_solar_cell_0.5_μm_thick_by_direct_absorption_percent": 29.0}, "ground_state": {"method": "r²SCAN+U+rVV10", "program": "dft", "energy_above_hull_meV_per_atom": 0, "magnetic_order": "ferromagnetic"}, "notes_on_the_results": {"notes": ["Every transition is moved up by 1.06 eV, which makes the least direct gap 1.53 eV, as in HSE06. That is also its band gap, to within 0.02 eV.", "The transition across r²SCAN+U+rVV10's least direct gap, at a point near k = (0.23, 0.33, 0.4), is weak: its Kane energy 2|p|²/m is 0.03 eV, as a mean over polarisations. No transition at that point up to 3.0 eV higher has a mean Kane energy of 1 eV.", "Some polarisation reaches 1 per μm at 1.53 eV, and at 1.61 eV all of them do, a spread of 0.08 eV. The first polarisation lies at 49° from a and the last at 32° from c, 81° apart.", "Up to 9 eV, the mean ε₂, smoothed by 0.1 eV, has 6 peaks, of which the lowest in energy and the most prominent are 3.8 at 1.7 eV, 1.6 at 2.3 eV, 2.2 at 3.7 eV and 4.4 at 6.4 eV.", "Light of 589 nm lies above the direct gap, so the index there is the real part of a complex one, which we haven't tested and which can change fast with the wavelength. The mean index rises by 0.3995 from 656 to 486 nm, for an Abbe number of 2.9, which doesn't count, since the crystal absorbs at or near those wavelengths.", "Sunlight (AM1.5G) offers 28.3 mA/cm² above the band gap of 1.52 eV, of which a film 500 nm thick on a mirror, with no reflection at its front, absorbs 25.8. With only the radiative loss of a perfect absorber with that gap, a film's efficiency would be 29.0%. That is as uncertain as the absorption near the edge.", "The shift exceeds the gap that it corrects, so the strength of the absorption near the edge is uncertain. Where that absorption is strong, the index is uncertain too, even at long wavelengths. In a magnet one shift for all transitions is crude, and those within an ion's own shell, which colour many such crystals, are missing. Local fields would lower the index and the absorption most for light polarised perpendicular to its layers. In our tests on four layered semiconductors, that index less the one within the layers was 0.2 to 0.6 too high, so a large birefringence may be half the real one, and a small one many times too small or of the wrong sign."]}, "run_times": {"this_property": ["HSE06 single point with band energies (8 atoms, 48 k-points, bands at 8 k-points, spin-polarised): 44 s on 16 vCPUs (Intel Xeon).", "r²SCAN+U+rVV10 single point with independent-particle optics (8 atoms, 288 k-points, 83 bands, k·p interpolation between the k-points, spin-polarised): 56 s on 16 vCPUs (AMD EPYC).", "r²SCAN+U+rVV10 single point with independent-particle optics (8 atoms, 288 k-points, 1 k-point for the optics, 21 empty bands, spin-polarised): 79 s on 16 vCPUs (Intel Xeon).", "Together these used 48 vCPU-minutes."]}}